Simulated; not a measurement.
{"material": "amorphous SiO₂/largely crystalline HfO₂ with an oxide layer of 75% Ta and 25% Mo", "family": "dipole layers between amorphous silica and largely crystalline hafnia", "design": {"dopant": "Mo", "codopant": "Ta", "share": 75}, "added_cations_1e14_per_cm2": {"Mo": 1.81, "Ta": 5.44}, "method": "Learned potentials made this structure. NEP89 quenched the two films, and PET-MAD relaxed them, and then, with every mass set to 25 u, melted the middle of the stack at 5000 K, held it at 3200 K for 4.5 ps, cooled it to 1400 K in 9 ps and then to 100 K, and relaxed it. r²SCAN at 500 eV (PAW, Γ point, dipole correction) then relaxed it for up to 12 steps, towards 0.12 eV/Å. Atoms tagged 0 stayed where the potentials put them, and those tagged 2 moved as one body. The undoped stacks' and crystalline oxides' values were calculated beforehand in the DFT code, with the same PAW files. A threshold shift is the vacuum step of a blank, which is the same stack with a layer of HfO₂, less this stack's.", "check_against_measurements": "This method missed its check: for six elements, differences between mean shifts were 0.32 V off, where 0.25 was allowed and predicting no change gives 0.44. That supports a large change's direction, and not its size. The other quantities are unchecked. No measured shift was compared for Mo.", "limits": "There is no silicon channel, gate metal or fixed charge, and the layer was put at the interface by hand. The potentials have no explicit long-range electrostatics. PET-MAD's energies favour large dipoles more than r²SCAN's do, so it probably exaggerates differences between layers. The slab's free faces can set its gap. The melt's height is fixed by an assumed volume for each oxide, which the added thickness mostly repeats.", "note": "This is one small glass. Its step scatters from glass to glass by 0.6 to 1.2 V, depending on the layer, so only the mean of many is a prediction. A state's shares are as the DFT code divides it among the atoms, and another division would give other shares.", "zero_of_the_shifts": "The blank only adds HfO₂ to HfO₂, which should shift nothing, yet its vacuum step lies 0.26 ± 0.05 V from that of the stack with no layer, for an unknown cause. So the zero of these shifts is unsure by about that much, and those from the blank were mostly more negative than the measured ones.", "threshold_shift_of_all_cells_V": {"mean": -0.332, "standard_error": 0.071, "cells": 123, "mean_from_the_stack_with_no_layer": -0.061}, "r2SCAN": {"vacuum_step_hafnia_less_silica_eV": -0.051, "slab_gap_eV": 1.314, "highest_filled_state_shares": {"Si": 0.0, "O": 0.95, "Hf": 0.05, "Ta": 0.0, "Mo": 0.0}, "lowest_empty_state_shares": {"Si": 0.02, "O": 0.41, "Hf": 0.0, "Ta": 0.01, "Mo": 0.56}, "threshold_shift_V": -2.35, "largest_force_left_eV_per_angstrom": 0.107, "dopants": {"Mo": {"effective_coordination_number": 3.98, "oxygen_bond_angstrom": 1.784, "share_of_its_oxygens_on_Si": 0.22, "share_of_its_oxygens_on_Hf": 0.33}, "Ta": {"effective_coordination_number": 4.69, "oxygen_bond_angstrom": 1.921, "share_of_its_oxygens_on_Si": 0.19, "share_of_its_oxygens_on_Hf": 0.67}}, "Si_O_Si_bridges": 44, "oxygens_on_one_Si": 8, "O_O_bonds": 0}, "structure_from_the_learned_potentials": {"cell_angstrom": [10.5, 10.5, 30.0], "elements": "Si O O O O O Si Si Si O O Si O O O O Si O Si O O Si Si O O O Si O O Si O O Si Si O Si O Si O O Si Si Si O O O O O Si O O O O O O O O O Si O O O Si O Si O Si O O O Si O Hf Hf Hf O O O O O O O O O O O O Hf Hf Hf O O Hf Hf Hf O Hf Hf O Hf Hf O O O O O Hf O O O Hf Hf O Hf O O O Hf O Hf O O O O O O O O Hf O O O O O O Hf Hf Hf O Hf O O O O Ta O O O O Ta Ta Ta O O O Ta O O O O O O O O O O O Mo O O O Ta Mo", "tags": "11100010111010010101100000010100011110001100100101010010101101101001010122221122211221111112112221212121112211112111221221111222221221212221112211111111111111111111111111111", "positions_angstrom": [[9.607, 3.862, 10.981], [9.259, 4.842, 9.711], [4.747, 9.618, 10.099], [1.648, 9.165, 5.582], [3.771, 7.743, 5.204], [7.476, 1.032, 5.845], [1.552, 9.942, 13.021], [8.667, 5.42, 8.258], [6.907, 4.566, 12.175], [2.595, 9.546, 11.802], [6.072, 3.778, 11.022], [5.131, 8.196, 5.991], [1.211, 6.602, 16.634], [7.151, 5.95, 8.138], [3.136, 3.356, 7.147], [3.876, 7.751, 16.325], [9.757, 3.975, 6.236], [8.545, 4.494, 12.069], [4.71, 3.02, 7.119], [3.529, 2.859, 10.804], [2.047, 4.382, 9.253], [0.182, 9.459, 6.198], [2.316, 7.725, 5.9], [6.136, 0.165, 7.867], [9.752, 8.157, 5.861], [8.655, 4.036, 7.424], [6.038, 0.501, 6.308], [3.308, 7.612, 9.841], [9.465, 2.635, 5.431], [2.286, 3.974, 10.796], [4.958, 1.707, 6.181], [1.26, 6.576, 5.481], [10.224, 6.617, 6.046], [3.74, 8.699, 10.972], [1.98, 9.939, 14.579], [5.105, 2.7, 10.272], [0.474, 6.021, 12.62], [5.891, 5.716, 7.149], [1.317, 1.88, 8.449], [0.708, 3.971, 6.953], [5.994, 10.46, 9.469], [5.615, 4.601, 14.842], [0.189, 0.71, 8.608], [9.818, 6.382, 7.617], [9.031, 7.864, 10.954], [0.458, 9.828, 7.774], [9.933, 0.17, 5.482], [5.863, 1.272, 10.438], [9.016, 1.282, 6.198], [4.303, 5.283, 14.129], [6.062, 6.858, 5.975], [0.091, 0.256, 10.123], [9.345, 1.273, 7.819], [4.539, 5.926, 8.041], [2.817, 5.142, 11.765], [2.402, 7.455, 7.51], [6.482, 6.125, 12.078], [9.585, 5.311, 5.308], [9.965, 0.868, 11.483], [0.728, 3.712, 11.288], [4.741, 8.423, 7.562], [4.407, 7.781, 12.128], [8.011, 9.192, 11.101], [5.104, 2.772, 8.664], [5.92, 7.541, 12.615], [5.697, 9.625, 5.485], [1.774, 3.389, 8.018], [9.256, 2.265, 11.049], [5.662, 4.224, 6.55], [6.514, 4.004, 13.644], [3.788, 7.325, 8.317], [7.425, 9.708, 9.714], [4.402, 4.514, 24.356], [7.902, 9.767, 24.374], [6.152, 1.85, 23.259], [7.902, 0.735, 22.982], [2.694, 7.149, 21.146], [10.114, 9.896, 20.643], [6.154, 8.473, 24.744], [4.403, 3.262, 22.771], [7.906, 8.516, 22.789], [4.159, 1.007, 16.854], [1.832, 2.571, 16.567], [6.15, 5.662, 24.789], [6.149, 0.416, 24.795], [9.902, 1.012, 16.183], [5.937, 2.238, 21.149], [7.892, 6.319, 20.087], [4.397, 8.493, 20.59], [5.079, 6.299, 17.414], [7.933, 4.406, 20.294], [4.402, 0.734, 22.974], [2.566, 5.932, 19.41], [1.357, 0.622, 16.876], [4.402, 9.769, 24.371], [0.902, 0.736, 22.975], [0.902, 4.516, 24.362], [8.381, 4.152, 17.933], [4.404, 8.514, 22.788], [4.755, 9.633, 17.316], [7.9, 4.514, 24.36], [6.014, 7.77, 14.181], [2.652, 0.419, 24.792], [3.866, 4.78, 20.448], [6.344, 7.513, 21.0], [4.16, 7.212, 19.006], [2.654, 7.104, 23.268], [9.648, 3.222, 24.735], [1.376, 4.234, 18.93], [1.094, 7.444, 19.145], [0.686, 2.463, 19.906], [1.152, 8.712, 20.744], [9.655, 8.475, 24.745], [8.305, 9.252, 20.721], [2.678, 9.589, 17.223], [9.746, 2.011, 21.206], [7.903, 5.99, 22.976], [9.651, 1.853, 23.263], [0.358, 8.759, 12.928], [9.654, 7.106, 23.27], [2.654, 5.663, 24.789], [3.302, 5.241, 17.537], [5.065, 9.735, 19.189], [9.419, 7.24, 21.178], [1.095, 0.974, 18.736], [2.653, 3.223, 24.727], [0.897, 3.262, 22.778], [9.653, 0.418, 24.796], [2.652, 1.852, 23.258], [7.902, 3.263, 22.774], [7.646, 2.738, 16.314], [9.652, 5.663, 24.79], [0.904, 5.987, 22.975], [2.594, 2.186, 21.006], [0.902, 8.513, 22.788], [7.89, 2.364, 20.418], [0.902, 9.769, 24.37], [6.153, 7.105, 23.268], [6.151, 3.221, 24.728], [9.96, 7.524, 17.82], [2.796, 9.701, 20.682], [4.385, 2.643, 18.771], [4.403, 5.988, 22.971], [2.652, 8.475, 24.742], [7.38, 7.826, 15.553], [0.685, 0.772, 12.577], [8.808, 10.325, 11.908], [6.223, 8.118, 17.008], [6.515, 0.536, 16.774], [2.04, 8.18, 15.953], [2.555, 5.639, 13.593], [5.576, 2.226, 17.254], [8.085, 1.345, 14.07], [5.094, 3.486, 15.896], [6.671, 5.64, 18.404], [1.416, 4.347, 16.811], [6.861, 2.773, 18.601], [8.05, 9.539, 15.466], [10.106, 4.238, 16.708], [6.78, 8.738, 11.985], [8.64, 7.208, 13.736], [8.435, 8.219, 18.978], [7.564, 0.404, 20.123], [6.299, 5.746, 15.745], [2.266, 7.372, 14.147], [9.36, 5.787, 18.671], [1.734, 4.585, 14.818], [9.863, 7.342, 12.542], [8.799, 6.905, 16.3], [9.43, 2.769, 18.879], [0.395, 9.059, 16.669], [4.249, 2.993, 20.598], [8.182, 1.044, 15.718]]}, "structure_after_r2SCAN": {"cell_angstrom": [10.5, 10.5, 30.0], "elements": "Si O O O O O Si Si Si O O Si O O O O Si O Si O O Si Si O O O Si O O Si O O Si Si O Si O Si O O Si Si Si O O O O O Si O O O O O O O O O Si O O O Si O Si O Si O O O Si O Hf Hf Hf O O O O O O O O O O O O Hf Hf Hf O O Hf Hf Hf O Hf Hf O Hf Hf O O O O O Hf O O O Hf Hf O Hf O O O Hf O Hf O O O O O O O O Hf O O O O O O Hf Hf Hf O Hf O O O O Ta O O O O Ta Ta Ta O O O Ta O O O O O O O O O O O Mo O O O Ta Mo", "tags": "11100010111010010101100000010100011110001100100101010010101101101001010122221122211221111112112221212121112211112111221221111222221221212221112211111111111111111111111111111", "positions_angstrom": [[9.643, 3.888, 10.981], [9.274, 4.854, 9.699], [4.824, 9.615, 10.087], [1.648, 9.165, 5.582], [3.771, 7.743, 5.204], [7.476, 1.032, 5.845], [1.658, 10.016, 13.017], [8.667, 5.42, 8.258], [6.945, 4.592, 12.18], [2.675, 9.595, 11.782], [6.1, 3.817, 11.012], [5.131, 8.196, 5.991], [1.39, 6.661, 16.634], [7.151, 5.95, 8.138], [3.136, 3.356, 7.147], [4.025, 7.819, 16.346], [9.757, 3.975, 6.236], [8.578, 4.503, 12.06], [4.71, 3.02, 7.119], [3.557, 2.874, 10.8], [2.062, 4.381, 9.25], [0.182, 9.459, 6.198], [2.316, 7.725, 5.9], [6.136, 0.165, 7.867], [9.752, 8.157, 5.861], [8.655, 4.036, 7.424], [6.038, 0.501, 6.308], [3.341, 7.64, 9.843], [9.465, 2.635, 5.431], [2.322, 4.001, 10.804], [4.958, 1.707, 6.181], [1.26, 6.576, 5.481], [10.224, 6.617, 6.046], [3.809, 8.721, 10.974], [2.122, 10.024, 14.552], [5.131, 2.728, 10.278], [0.552, 6.099, 12.555], [5.891, 5.716, 7.149], [1.317, 1.88, 8.449], [0.708, 3.971, 6.953], [6.052, 10.49, 9.478], [5.741, 4.686, 14.865], [0.189, 0.71, 8.608], [9.818, 6.382, 7.617], [9.135, 7.933, 10.945], [0.458, 9.828, 7.774], [9.933, 0.17, 5.482], [5.896, 1.303, 10.441], [9.016, 1.282, 6.198], [4.425, 5.366, 14.152], [6.062, 6.858, 5.975], [0.108, 0.254, 10.121], [9.345, 1.273, 7.819], [4.539, 5.926, 8.041], [2.883, 5.16, 11.759], [2.402, 7.455, 7.51], [6.544, 6.157, 12.099], [9.585, 5.311, 5.308], [10.027, 0.9, 11.492], [0.761, 3.762, 11.292], [4.741, 8.423, 7.562], [4.48, 7.804, 12.128], [8.094, 9.24, 11.089], [5.104, 2.772, 8.664], [6.002, 7.587, 12.629], [5.697, 9.625, 5.485], [1.774, 3.389, 8.018], [9.32, 2.286, 11.024], [5.662, 4.224, 6.55], [6.573, 4.024, 13.647], [3.788, 7.325, 8.317], [7.514, 9.79, 9.704], [4.598, 4.567, 24.399], [8.098, 9.819, 24.417], [6.348, 1.902, 23.302], [8.098, 0.787, 23.025], [2.883, 7.182, 21.175], [10.294, 9.937, 20.696], [6.35, 8.525, 24.786], [4.599, 3.314, 22.814], [8.102, 8.569, 22.832], [4.363, 1.1, 16.859], [2.012, 2.639, 16.541], [6.346, 5.714, 24.832], [6.345, 0.468, 24.838], [10.048, 1.073, 16.223], [6.134, 2.294, 21.188], [8.083, 6.364, 20.128], [4.567, 8.548, 20.628], [5.254, 6.364, 17.44], [8.095, 4.455, 20.31], [4.598, 0.786, 23.017], [2.758, 5.985, 19.446], [1.505, 0.71, 16.921], [4.598, 9.821, 24.414], [1.098, 0.788, 23.018], [1.098, 4.568, 24.405], [8.566, 4.195, 17.965], [4.601, 8.566, 22.831], [4.922, 9.715, 17.331], [8.097, 4.567, 24.403], [6.142, 7.883, 14.178], [2.848, 0.471, 24.835], [4.054, 4.828, 20.472], [6.541, 7.594, 21.025], [4.36, 7.25, 19.042], [2.85, 7.157, 23.312], [9.845, 3.275, 24.778], [1.559, 4.304, 18.939], [1.272, 7.485, 19.157], [0.877, 2.536, 19.97], [1.307, 8.731, 20.785], [9.851, 8.527, 24.788], [8.48, 9.299, 20.764], [2.845, 9.691, 17.208], [9.942, 2.061, 21.242], [8.099, 6.042, 23.019], [9.848, 1.905, 23.306], [0.453, 8.843, 12.953], [9.85, 7.158, 23.313], [2.85, 5.716, 24.832], [3.47, 5.309, 17.543], [5.204, 9.788, 19.201], [9.624, 7.285, 21.201], [1.269, 1.06, 18.77], [2.85, 3.275, 24.77], [1.094, 3.315, 22.82], [9.849, 0.47, 24.839], [2.848, 1.904, 23.301], [8.098, 3.315, 22.817], [7.798, 2.815, 16.315], [9.848, 5.715, 24.832], [1.1, 6.04, 23.018], [2.784, 2.238, 21.041], [1.099, 8.566, 22.831], [8.084, 2.403, 20.46], [1.098, 9.822, 24.413], [6.349, 7.158, 23.311], [6.347, 3.273, 24.772], [10.126, 7.583, 17.857], [2.953, 9.723, 20.716], [4.602, 2.708, 18.814], [4.6, 6.04, 23.014], [2.848, 8.528, 24.785], [7.528, 7.898, 15.561], [0.778, 0.835, 12.546], [8.868, 10.364, 11.934], [6.383, 8.193, 17.023], [6.713, 0.602, 16.81], [2.196, 8.253, 15.968], [2.676, 5.703, 13.598], [5.772, 2.307, 17.29], [8.256, 1.41, 14.078], [5.253, 3.606, 15.966], [6.853, 5.687, 18.396], [1.595, 4.41, 16.849], [7.082, 2.79, 18.633], [8.193, 9.613, 15.444], [10.287, 4.299, 16.741], [6.843, 8.753, 11.917], [8.743, 7.256, 13.733], [8.622, 8.288, 18.997], [7.744, 0.448, 20.168], [6.465, 5.849, 15.712], [2.354, 7.429, 14.149], [9.52, 5.848, 18.69], [1.851, 4.655, 14.805], [9.964, 7.432, 12.542], [8.967, 7.009, 16.302], [9.635, 2.846, 18.931], [0.567, 9.127, 16.706], [4.441, 3.045, 20.649], [8.337, 1.107, 15.73]]}, "run_times": ["melt and quench of 2 cells with the learned potential PET-MAD, 64 runs (173 atoms): 2,261 to 5,002 s each on 4 vCPUs (AMD EPYC, Intel Xeon).", "r²SCAN relaxation, 128 runs (173 atoms): 143 to 1,154 s each on 16 vCPUs (AMD EPYC, Intel Xeon).", "HSE06 single point, 4 runs (173 atoms): 465 to 1,065 s each on 16 vCPUs (AMD EPYC, Intel Xeon)."]}